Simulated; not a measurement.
{"formula": "KNpI6", "space_group": "C2/m", "property": "refractive index and optical absorption", "method": {"name": "r²SCAN+rVV10 by independent particles, moved to HSE06's gap, without excitons, local fields, phonons or spin–orbit coupling", "program": "dft", "known_error": "We have no test on magnets, and in our tests on 54 other crystals with direct gaps over 1.2 eV, it missed the refractive index measured below the gap by 3% on average."}, "notes": ["In a magnet one shift for all transitions is crude, and those within an ion's own shell, which colour many such crystals, are missing. Local fields would lower the index and the absorption most for light polarised perpendicular to its layers. In our tests on four layered semiconductors, that index less the one within the layers was 0.2 to 0.6 too high, so a large birefringence may be half the real one, and a small one many times too small or of the wrong sign. With Np, spin–orbit coupling could lower the edge by anything from almost nothing to about 1.2 eV, and no value from this spectrum is corrected for that. If p, d or f levels of Np and I form a band edge, spin–orbit coupling mixes them, which can brighten a weak or forbidden transition, though not one that parity forbids, and can shrink the spread between polarisations. r²SCAN+rVV10 misplaces the f levels of Np, so the transitions from or to them are unreliable.", "Spin–orbit coupling, which is left out, splits a partly filled f shell, and may change the gap and this spectrum markedly.", "The onsets share the error of HSE06's gap. We have no test on such magnets, and in our tests on four magnetic dioxides of actinides HSE06 missed the measured gap by 0.3 eV on average.", "The remaining notes are on the crystal's structure and ground state.", "A partly filled 5f shell has several states in r²SCAN, and a calculation can end in one that is up to 0.1 eV per atom above the lowest, with another gap and another ranking of the magnetic orders.", "The ground state's moments on neptunium are the spins alone, without the orbital moments that spin–orbit coupling brings. The real moments on neptunium, and their order, may be quite different, or they may vanish.", "r²SCAN puts the filled 5f levels of neptunium too high and the empty ones too low, so the real gap may be much wider than r²SCAN's, as it was by 1.5 to 2 eV in our tests of three dioxides.", "r²SCAN+rVV10 can choose the wrong magnetic order, or give one to a crystal that really has none."], "caution": "Some of these results are doubtful; see the notes after them.", "structure": {"cell": {"a": 8.399, "b": 12.164, "c": 7.423, "beta": 106.23}, "sites": [["K", "2a", 0, 0, 0], ["Np", "2d", 0, 0.5, 0.5], ["I", "4i", 0.2425, 0, 0.6947], ["I", "8j", 0.1827, 0.3269, 0.7499]], "relaxed_in": "r²SCAN+rVV10", "starting_structure": "a calculated one from the Alexandria database"}, "values": {"refractive_index_at_long_wavelengths": 2.65, "electronic_permittivity": 7.02, "refractive_index_at_589_nm": 2.04, "refractive_index_at_589_nm_by_polarisation": {"along b": 1.87, "nearly perpendicular to the ab plane": 2.05, "at 4° from a": 2.22}, "birefringence_at_long_wavelengths": 0.259, "birefringence_at_589_nm": 0.352, "abbe_number": null, "onset_of_direct_absorption_at_1_per_μm_eV": 0.61, "onset_above_band_gap_eV": 0.23, "onset_of_direct_absorption_at_10_per_μm_eV": 1.28, "direct_absorption_at_589_nm_per_μm": 15, "efficiency_of_an_ideal_solar_cell_0.5_μm_thick_by_direct_absorption_percent": 7.8}, "ground_state": {"method": "r²SCAN+rVV10", "program": "dft", "energy_above_hull_meV_per_atom": 119, "magnetic_order": "antiferromagnetic"}, "notes_on_the_results": {"notes": ["Every transition is moved up by 0.14 eV, which makes the least direct gap 0.57 eV, as in HSE06. The band gap in HSE06 is 0.38 eV, and without phonons nothing is absorbed between the two.", "The transition across r²SCAN+rVV10's least direct gap is weak: its Kane energy 2|p|²/m is 0.03 eV, as a mean over polarisations. That is summed over the 2 transitions within about 0.03 eV of the lowest. No transition at that point up to 3.0 eV higher has a mean Kane energy of 1 eV.", "Some polarisation reaches 1 per μm at 0.57 eV, and at 0.74 eV all of them do, a spread of 0.16 eV. The first polarisation lies at 21° from c and the last nearly perpendicular to the bc plane, 78° apart.", "Up to 8 eV, the mean ε₂, smoothed by 0.1 eV, has peaks of 4.2 at 1.4 eV, 2.4 at 4.1 eV and 3.5 at 5.4 eV.", "Light of 589 nm lies above the direct gap, so the index there is the real part of a complex one, which we haven't tested and which can change fast with the wavelength. The mean index doesn't rise from 656 nm to 486, where it is 2.09 and 1.99, so it has no Abbe number.", "Sunlight (AM1.5G) offers 67.2 mA/cm² above the band gap of 0.38 eV, of which a film 500 nm thick on a mirror, with no reflection at its front, absorbs 62.2 by direct transitions. With only the radiative loss of a perfect absorber with that gap, a film's efficiency would be 7.8%.", "Where absorption is strong near so narrow a direct gap, a small error in that gap changes the index greatly, even at long wavelengths. So the index, the permittivity and any birefringence may be far off."]}, "run_times": {"this_property": ["HSE06 single point with band energies, 2 runs (16 atoms, 12 k-points, bands at 8 k-points, spin-polarised): 28 to 30 min each on 32 vCPUs (Intel Xeon).", "PBEsol+U single point, 4 runs (16 atoms, 4 k-points, spin-polarised): 32 s to 4.3 min each on 4 vCPUs (Intel Xeon), summing to 7.2 min.", "PBEsol+U search for the lowest filling of the orbitals (16 atoms, 4 k-points, spin-polarised, light settings): 6.8 min on 4 vCPUs (Intel Xeon).", "r²SCAN+rVV10 single point with independent-particle optics, 2 runs (16 atoms, 144 k-points, spin-polarised): 4.2 min (1 k-point for the optics, 48 empty bands) and 98 min (143 empty bands, k·p interpolation between the k-points) on 16 vCPUs (Intel Xeon).", "Together these used 59 vCPU-hours."]}}